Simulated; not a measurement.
{"film": "amorphous InGaZnO₄ (cooled at 3 K/ps)", "defect": "none", "method": "Plane-wave PAW DFT in VASP 6.6.1, with the potentials In_d, Ga_d_GW, Zn, O and H, at 450 eV, in a periodic amorphous cell of about 72 metal atoms, made self-consistent at the one k-point (¼, ¼, ¼). Each run begins with a rough one in PBEsol, which in a charged cell gives a BRMIX warning, as it starts from neutral atoms. Every run is a single point at a structure that r²SCAN relaxed in our DFT code, in a cell that a learned potential had quenched. The O K edge is the absorption of X-rays by one O's 1s electron, in the dipole approximation, as the mean of three polarisations. The cell is made self-consistent, without spin, with a whole 1s electron or half of one taken from that O and from the cell, in the meta-GGA r²SCAN or LAK. With that density held, the empty levels are found at four special k-points. A line's energy is its level, plus the cost in total energy of the whole hole in the same functional, plus one constant for each method, which puts crystalline ZnO's highest peak at 537.6 eV, the median of seven published spectra, which span 1.1 eV. Lines are Gaussians, 1 eV wide at half height, and there are no vibrations or excitations of a second electron. Everything is for 528 to 548 eV. The edge is where the cross-section first reaches 0.25 Mb, the mean energy is weighted by it, and a peak is a maximum that stands out by 3% of the highest. An initial-state shift is the depth of r²SCAN's 1s level with no hole, less the mean in the perfect cell. The O were drawn at random. In, Ga and Zn count as bonded to O within 2.65, 2.35 and 2.5 Å, and to H within 2.45, 2.2 and 2.25, and H to O within 1.3.", "film's_making": "The film is modelled by 8 cubic, periodic and stoichiometric cells of 168 atoms, with no surface and no hydrogen of their own. A learned potential cooled each from a melt, at 3 K/ps from 1,900 to 700 K, at no pressure. r²SCAN relaxed the cells to zero pressure, though a cube keeps a shear stress of about 1 GPa, and aged them: it put a vacancy (neutral, and +2) or a proton at each O, or a hydride beside each metal atom, relaxed, undid that and relaxed again, and kept any form that was over 0.04 eV lower with no O–O or metal–metal bond. A wider search can still find lower ones. A sputtered or ALD film isn't made so, and its structure may differ.", "known_errors": "At three sites in r²SCAN with a whole hole, a 3×3×3 mesh in place of the four k-points changed the cross-section by 1% on average, and moved the edge and peaks by at most 0.1 eV, though a faint peak can come or go. No larger cell was tried, and no second code has repeated a spectrum.", "lab_check": "Six measured peaks of crystalline β-Ga₂O₃, In₂O₃ and Mg(OH)₂ were compared with our nearest ones. On the scale that we had fixed beforehand, from the highest peaks of ZnO and MgO, r²SCAN's with a whole hole were 1.0 eV off on average, or 30% of the peaks' spacing, which misses our bar of 15%. That matched different peaks of MgO, so after seeing the spectra we set the scale here on ZnO alone. On it the miss is 0.5 eV (15%) with a whole hole in either functional, which is no fresh test. Half a hole does as well on the oxides, but gives no separate first peak in the hydroxide. The heights weren't checked, and we found no measured spectrum of a film like these or of a defect.", "series": "O K edges: perfect cells of amorphous InGaZnO₄ (cooled at 3 K/ps)", "cell": {"name": "cell 1", "atoms": "In24 Ga24 Zn24 O96", "side_Å": 12.86, "film's_density_g/cm³": 5.88}, "atoms": [{"O": "atom 161", "neighbours_(and_how_many_O_each_metal_has)": "Zn at 1.98 Å (4 O), In at 2.13 Å (6 O), Ga at 2.18 Å (5 O), In at 2.20 Å (6 O)", "initial-state_shift_in_r²SCAN_eV": -0.17, "cross-section_in_Mb_at_every_0.5_eV_from_528_eV": {"r²SCAN, whole hole": "0.00 0.00 0.00 0.00 0.00 0.01 0.04 0.09 0.20 0.44 0.81 1.10 1.13 0.95 0.83 0.85 0.77 0.70 0.73 0.72 0.79 0.89 0.86 0.80 0.65 0.46 0.39 0.34 0.30 0.30 0.31 0.29 0.29 0.30 0.31 0.30 0.28 0.27 0.28 0.33 0.39"}, "peaks_in_eV_(and_Mb)": {"r²SCAN, whole hole": "533.8 (1.15), 538.6 (0.89)", "r²SCAN, half a hole": "533.9 (1.04), 539.2 (1.17)", "LAK, whole hole": "533.8 (1.10), 538.5 (0.83)"}, "edge_eV": {"r²SCAN, whole hole": 532.13, "r²SCAN, half a hole": 532.03, "LAK, whole hole": 532.11}, "mean_energy_eV": {"r²SCAN, whole hole": 538.2, "r²SCAN, half a hole": 538.5, "LAK, whole hole": 538.18}}, {"O": "atom 92", "neighbours_(and_how_many_O_each_metal_has)": "Ga at 1.95 Å (5 O), Zn at 2.00 Å (5 O), In at 2.15 Å (5 O), In at 2.37 Å (6 O)", "initial-state_shift_in_r²SCAN_eV": -0.14, "cross-section_in_Mb_at_every_0.5_eV_from_528_eV": {"r²SCAN, whole hole": "0.00 0.00 0.00 0.00 0.00 0.02 0.06 0.15 0.28 0.47 0.70 0.87 0.98 1.03 0.91 0.71 0.60 0.61 0.66 0.71 0.71 0.75 0.79 0.77 0.67 0.58 0.52 0.49 0.49 0.48 0.45 0.43 0.42 0.37 0.34 0.36 0.35 0.31 0.30 0.28 0.28"}, "peaks_in_eV_(and_Mb)": {"r²SCAN, whole hole": "534.4 (1.03), 539.1 (0.80)", "r²SCAN, half a hole": "534.6 (1.06), 539.2 (1.01)", "LAK, whole hole": "534.4 (1.04), 539.2 (0.75)"}, "edge_eV": {"r²SCAN, whole hole": 531.9, "r²SCAN, half a hole": 531.78, "LAK, whole hole": 531.85}, "mean_energy_eV": {"r²SCAN, whole hole": 538.59, "r²SCAN, half a hole": 538.85, "LAK, whole hole": 538.56}}, {"O": "atom 164", "neighbours_(and_how_many_O_each_metal_has)": "Ga at 1.85 Å (4 O), Ga at 1.88 Å (5 O), Zn at 1.94 Å (4 O)", "initial-state_shift_in_r²SCAN_eV": 0.39, "cross-section_in_Mb_at_every_0.5_eV_from_528_eV": {"r²SCAN, whole hole": "0.00 0.00 0.00 0.00 0.00 0.00 0.00 0.02 0.07 0.17 0.33 0.61 0.96 1.20 1.30 1.27 1.08 0.93 0.85 0.77 0.72 0.67 0.65 0.67 0.66 0.54 0.39 0.32 0.27 0.25 0.25 0.28 0.32 0.37 0.39 0.37 0.34 0.33 0.32 0.31 0.32"}, "peaks_in_eV_(and_Mb)": {"r²SCAN, whole hole": "535.2 (1.31), 545.0 (0.39)", "r²SCAN, half a hole": "535.6 (1.31), 539.7 (0.99), 544.5 (0.45)", "LAK, whole hole": "535.1 (1.31), 545.1 (0.39)"}, "edge_eV": {"r²SCAN, whole hole": 532.79, "r²SCAN, half a hole": 532.91, "LAK, whole hole": 532.76}, "mean_energy_eV": {"r²SCAN, whole hole": 538.51, "r²SCAN, half a hole": 538.88, "LAK, whole hole": 538.46}}, {"O": "atom 87", "neighbours_(and_how_many_O_each_metal_has)": "Ga at 1.88 Å (5 O), Zn at 1.96 Å (4 O), Zn at 2.02 Å (4 O), In at 2.23 Å (6 O)", "initial-state_shift_in_r²SCAN_eV": 0.45, "cross-section_in_Mb_at_every_0.5_eV_from_528_eV": {"r²SCAN, whole hole": "0.00 0.00 0.00 0.00 0.00 0.00 0.01 0.02 0.06 0.13 0.29 0.59 0.97 1.22 1.24 1.14 1.05 0.93 0.84 0.85 0.87 0.83 0.83 0.77 0.65 0.52 0.43 0.37 0.32 0.31 0.32 0.32 0.31 0.32 0.32 0.36 0.39 0.34 0.28 0.26 0.28"}, "peaks_in_eV_(and_Mb)": {"r²SCAN, whole hole": "534.7 (1.25), 537.8 (0.87), 545.9 (0.39)", "r²SCAN, half a hole": "535.6 (1.19), 538.0 (1.16), 545.5 (0.46)", "LAK, whole hole": "534.7 (1.20), 545.9 (0.37)"}, "edge_eV": {"r²SCAN, whole hole": 532.91, "r²SCAN, half a hole": 532.86, "LAK, whole hole": 532.86}, "mean_energy_eV": {"r²SCAN, whole hole": 538.55, "r²SCAN, half a hole": 538.92, "LAK, whole hole": 538.5}}, {"O": "atom 140", "neighbours_(and_how_many_O_each_metal_has)": "Ga at 1.80 Å (4 O), Zn at 1.94 Å (4 O), Zn at 1.95 Å (4 O)", "initial-state_shift_in_r²SCAN_eV": -0.43, "cross-section_in_Mb_at_every_0.5_eV_from_528_eV": {"r²SCAN, whole hole": "0.00 0.00 0.00 0.00 0.00 0.02 0.05 0.10 0.18 0.34 0.54 0.73 0.87 0.87 0.80 0.84 0.95 1.04 0.99 0.88 0.78 0.72 0.69 0.68 0.61 0.51 0.44 0.40 0.40 0.39 0.36 0.33 0.34 0.37 0.39 0.38 0.35 0.35 0.37 0.36 0.35"}, "peaks_in_eV_(and_Mb)": {"r²SCAN, whole hole": "534.2 (0.89), 536.5 (1.04), 545.0 (0.39)", "r²SCAN, half a hole": "536.9 (1.15), 544.6 (0.47)", "LAK, whole hole": "534.3 (0.84), 536.4 (1.00), 544.9 (0.38)"}, "edge_eV": {"r²SCAN, whole hole": 532.25, "r²SCAN, half a hole": 532.19, "LAK, whole hole": 532.22}, "mean_energy_eV": {"r²SCAN, whole hole": 538.68, "r²SCAN, half a hole": 539.04, "LAK, whole hole": 538.66}}, {"O": "atom 81", "neighbours_(and_how_many_O_each_metal_has)": "Ga at 1.83 Å (5 O), In at 2.11 Å (5 O), In at 2.20 Å (6 O)", "initial-state_shift_in_r²SCAN_eV": -0.86, "cross-section_in_Mb_at_every_0.5_eV_from_528_eV": {"r²SCAN, whole hole": "0.00 0.00 0.00 0.00 0.01 0.03 0.07 0.15 0.33 0.59 0.81 0.90 0.82 0.66 0.50 0.46 0.53 0.74 1.00 1.09 1.05 1.03 1.01 0.82 0.66 0.55 0.41 0.33 0.28 0.23 0.19 0.17 0.17 0.18 0.20 0.23 0.25 0.30 0.34 0.37 0.37"}, "peaks_in_eV_(and_Mb)": {"r²SCAN, whole hole": "533.5 (0.90), 537.5 (1.09)", "r²SCAN, half a hole": "533.7 (0.90), 538.9 (1.36)", "LAK, whole hole": "533.5 (0.89), 537.4 (1.06)"}, "edge_eV": {"r²SCAN, whole hole": 531.81, "r²SCAN, half a hole": 531.76, "LAK, whole hole": 531.79}, "mean_energy_eV": {"r²SCAN, whole hole": 538.18, "r²SCAN, half a hole": 538.52, "LAK, whole hole": 538.13}}, {"O": "atom 97", "neighbours_(and_how_many_O_each_metal_has)": "Zn at 1.86 Å (4 O), In at 2.06 Å (6 O), In at 2.09 Å (6 O)", "initial-state_shift_in_r²SCAN_eV": -0.49, "cross-section_in_Mb_at_every_0.5_eV_from_528_eV": {"r²SCAN, whole hole": "0.00 0.00 0.00 0.00 0.01 0.02 0.08 0.20 0.40 0.66 0.93 1.09 0.97 0.73 0.66 0.64 0.54 0.48 0.49 0.51 0.54 0.59 0.61 0.63 0.62 0.55 0.47 0.44 0.49 0.56 0.53 0.45 0.44 0.47 0.48 0.42 0.38 0.37 0.36 0.34 0.33"}, "peaks_in_eV_(and_Mb)": {"r²SCAN, whole hole": "533.5 (1.09), 539.7 (0.63), 542.6 (0.56), 544.8 (0.48)", "r²SCAN, half a hole": "533.6 (1.13), 539.5 (0.75), 542.3 (0.69), 544.6 (0.62)", "LAK, whole hole": "533.5 (1.11), 539.6 (0.61), 542.7 (0.55), 544.8 (0.47)"}, "edge_eV": {"r²SCAN, whole hole": 531.63, "r²SCAN, half a hole": 531.55, "LAK, whole hole": 531.61}, "mean_energy_eV": {"r²SCAN, whole hole": 538.73, "r²SCAN, half a hole": 538.88, "LAK, whole hole": 538.68}}, {"O": "atom 85", "neighbours_(and_how_many_O_each_metal_has)": "Ga at 1.83 Å (4 O), Zn at 1.92 Å (4 O), Zn at 1.93 Å (4 O)", "initial-state_shift_in_r²SCAN_eV": -0.27, "cross-section_in_Mb_at_every_0.5_eV_from_528_eV": {"r²SCAN, whole hole": "0.00 0.00 0.00 0.00 0.00 0.01 0.03 0.07 0.13 0.23 0.37 0.57 0.82 1.07 1.20 1.13 1.09 1.08 0.98 0.84 0.76 0.68 0.61 0.60 0.53 0.47 0.46 0.42 0.36 0.33 0.31 0.29 0.29 0.28 0.30 0.31 0.34 0.38 0.38 0.35 0.34"}, "peaks_in_eV_(and_Mb)": {"r²SCAN, whole hole": "535.0 (1.20), 546.7 (0.38)", "r²SCAN, half a hole": "536.7 (1.30), 546.4 (0.43)", "LAK, whole hole": "534.9 (1.20), 546.6 (0.37)"}, "edge_eV": {"r²SCAN, whole hole": 532.58, "r²SCAN, half a hole": 532.69, "LAK, whole hole": 532.51}, "mean_energy_eV": {"r²SCAN, whole hole": 538.53, "r²SCAN, half a hole": 538.9, "LAK, whole hole": 538.45}}], "mean_spectrum_of_those_atoms": {"cross-section_in_Mb_at_every_0.5_eV_from_528_eV": {"r²SCAN, whole hole": "0.00 0.00 0.00 0.00 0.00 0.01 0.04 0.10 0.21 0.38 0.60 0.81 0.94 0.97 0.93 0.88 0.83 0.81 0.82 0.80 0.78 0.77 0.76 0.72 0.63 0.52 0.44 0.39 0.37 0.36 0.34 0.32 0.32 0.33 0.34 0.34 0.34 0.33 0.33 0.33 0.33", "r²SCAN, half a hole": "0.00 0.00 0.00 0.00 0.01 0.03 0.07 0.13 0.22 0.36 0.54 0.72 0.84 0.88 0.93 0.93 0.92 0.94 0.97 0.97 0.96 0.96 0.99 0.98 0.87 0.72 0.60 0.52 0.48 0.44 0.41 0.40 0.40 0.41 0.41 0.40 0.39 0.38 0.37 0.37 0.37", "LAK, whole hole": "0.00 0.00 0.00 0.00 0.00 0.02 0.05 0.11 0.22 0.39 0.61 0.81 0.94 0.96 0.92 0.87 0.81 0.79 0.79 0.77 0.74 0.73 0.71 0.68 0.61 0.50 0.42 0.38 0.35 0.34 0.33 0.31 0.31 0.32 0.33 0.34 0.33 0.33 0.32 0.32 0.32"}, "peaks_in_eV_(and_Mb)": {"r²SCAN, whole hole": "534.3 (0.97)", "r²SCAN, half a hole": "539.2 (1.00)", "LAK, whole hole": "534.3 (0.96)"}, "edge_eV": {"r²SCAN, whole hole": 532.14, "r²SCAN, half a hole": 532.12, "LAK, whole hole": 532.11}, "mean_energy_eV": {"r²SCAN, whole hole": 538.5, "r²SCAN, half a hole": 538.81, "LAK, whole hole": 538.46}}, "run_times": ["r²SCAN ground state, with core levels and field gradients, in VASP (168 atoms): 471 s on 16 vCPUs (Intel Xeon).", "r²SCAN single point with a core hole, and its absorption at that density, in VASP, 8 runs (168 atoms): 1,969 to 2,892 s each on 16 vCPUs (AMD EPYC, Intel Xeon).", "r²SCAN single point with half a core hole, and its absorption at that density, in VASP, 8 runs (168 atoms): 1,940 to 4,521 s each on 16 vCPUs (AMD EPYC, Intel Xeon).", "LAK single point with a core hole, and its absorption at that density, in VASP, 8 runs (168 atoms): 2,041 to 2,792 s each on 16 vCPUs (AMD EPYC, Intel Xeon).", "LAK ground state, with core levels and field gradients, in VASP (168 atoms): 669 s on 16 vCPUs (Intel Xeon)."]}